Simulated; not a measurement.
{"formula": "Na2CaZn2Se4", "space_group": "C2/m", "property": "effective masses", "method": {"name": "r²SCAN+rVV10 without spin–orbit coupling or phonons, as the bare bands' conductivity masses, averaged over each edge's carriers at 300 K", "program": "The DFT code and BoltzTraP2 26.3.1", "known_error": "In our tests against HSE06 with spin–orbit coupling, r²SCAN's mean masses were 8% off for the electrons of 12 semiconductors and 13% off for the holes of nine, which were mostly too light."}, "notes": ["A carrier's mass is the harmonic mean over directions.", "The distance to the next band is the least at one k-point, among the states within 0.1 eV of the edge.", "Coordinates of k are in the reciprocal axes of the conventional cell.", "The remaining notes are on the crystal's structure and ground state.", "The gap in r²SCAN+rVV10 is typically 20 to 30% too narrow, by our tests."], "structure": {"cell": {"a": 15.559, "b": 3.993, "c": 7.929, "beta": 118.37}, "sites": [["Na", "4i", 0.1145, 0, 0.5633], ["Ca", "2a", 0, 0, 0], ["Zn", "4i", 0.3288, 0, 0.0273], ["Se", "4i", 0.2223, 0, 0.1916], ["Se", "4i", 0.497, 0, 0.2613]], "relaxed_in": "r²SCAN+rVV10", "starting_structure": "a calculated one from the Alexandria database"}, "values": {"electron_mass_mₑ": 0.23, "electron_masses_by_direction_mₑ": {"along b": 0.21, "at 13° from the normal to the bc plane": 0.23, "at 13° from c": 0.26}, "electron_density_of_states_mass_mₑ": 0.23, "effective_density_of_conduction_states_at_300_K_per_cm3": 2.7e+18, "conduction_bottom_at": "Γ", "distance_to_the_next_conduction_band_eV": 0.41, "hole_mass_mₑ": 0.72, "hole_masses_by_direction_mₑ": {"along b": 0.35, "at 6° from c": 0.83, "at 6° from the normal to the bc plane": 6.8}, "hole_density_of_states_mass_mₑ": 2.5, "effective_density_of_valence_states_at_300_K_per_cm3": 9.8e+19, "valence_top_at": "zone-boundary point k = (1, 0, −0.5)", "distance_to_the_next_valence_band_eV": 0.1}, "ground_state": {"method": "r²SCAN+rVV10", "program": "dft", "energy_above_hull_meV_per_atom": 57, "magnetic_order": "none"}, "run_times": {"this_property": ["r²SCAN+rVV10 single point with band energies, 5 runs (9 atoms, 48 k-points): from 10 s (bands at 255 k-points) to 23 s (bands at 296 k-points) on 16 vCPUs (Intel Xeon), summing to 78 s.", "BoltzTraP2, band interpolation and Boltzmann transport (9 atoms, 5 bands, 597 irreducible k-points): 9 s on 4 vCPUs (AMD EPYC).", "Together these used 21 vCPU-minutes."]}}